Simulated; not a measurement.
{"formula": "Sn2S3", "space_group": "Pnma", "property": "relaxed structure and formation energy", "method": {"name": "r²SCAN+rVV10", "program": "dft", "known_error": "On crystals of molecules or chains in our tests, it missed measured formation enthalpies by 0.07 eV per atom and volumes by 3% on average. Its competing phases and elements may have used one too. Put on one zero, their energies agreed within 0.13 meV per atom in nine of ten, but about one magnetic run in fifty ended in another state."}, "notes": ["A learned potential took the relaxation's first steps, and DFT finished it. No distortion of lower symmetry was looked for, except any that an order of spins or orbitals brings, so the crystal may be unstable against one.", "The values with spin–orbit coupling rest on a further run, with no atom moved. All the others leave it out.", "The hull is built from a list of measured and predicted phases of these elements, in the same method. Most of those were relaxed by a learned potential and then loosely by DFT, which in a few left the potential's cell as it was.", "A label such as Sn1 counts that element's sites, in the structure's order.", "The formation energy is relative to grey Sn and orthorhombic S₈.", "Our list of phases has no other structure of this formula, so none was compared."], "caution": "Some of these results are doubtful; see the notes after them.", "structure": {"cell": {"a": 8.974, "b": 3.758, "c": 14.084}, "sites": [["Sn", "4c", 0.0213, 0.25, 0.1682], ["Sn", "4c", 0.163, 0.25, 0.5517], ["S", "4c", 0.0199, 0.25, 0.3935], ["S", "4c", 0.1633, 0.25, 0.996], ["S", "4c", 0.2844, 0.25, 0.7122]], "relaxed_in": "r²SCAN+rVV10", "before_relaxation": {"source": "a measured one from the Crystallography Open Database", "space_group": "Pnma", "cell": {"a": 8.878, "b": 3.751, "c": 14.02}, "sites": [["Sn", "4c", 0.0149, 0.25, 0.1694], ["Sn", "4c", 0.1649, 0.25, 0.552], ["S", "4c", 0.0195, 0.25, 0.3936], ["S", "4c", 0.1612, 0.25, 0.9952], ["S", "4c", 0.2863, 0.25, 0.7125]]}}, "values": {"formation_energy_eV_per_atom": -0.523, "energy_above_hull_meV_per_atom": 0, "cohesive_energy_eV_per_atom": 3.76, "band_gap_eV": 0.82, "gap_is_direct": false, "least_direct_gap_eV": 0.91, "density_g_per_cm3": 4.67, "volume_Å3_per_atom": 23.75, "magnetic_order": "none", "formation_energy_with_spin_orbit_eV_per_atom": -0.515, "band_gap_with_spin_orbit_eV": 0.82, "least_direct_gap_with_spin_orbit_eV": 0.91, "dimensions_of_bonding": 1, "is_polar": false, "nearest_neighbours_Å": {"Sn–S": 2.51}, "neighbours": {"Sn1": "4 S (2 at 2.64, 1 at 2.74 and 1 at 3.17 Å) [SnS₄, all to one side, with angles of 77, 84, 91 and 152°; 2 more S at 3.41 Å]", "Sn2": "6 S at 2.51 to 2.61 Å [SnS₆ octahedron, angles 87 to 94°]", "S1": "4 Sn (1 at 2.57, 2 at 2.61 and 1 at 3.17 Å)", "S2": "3 Sn (2 at 2.56 and 1 at 2.74 Å)", "S3": "3 Sn (1 at 2.51 and 2 at 2.64 Å)"}, "shortest_distances_of_other_pairs_Å": {"Sn–Sn": 3.76}, "lowest_mixture_of_other_formulas": [{"formula": "SnS2", "space_group": "P-3m1", "share_of_atoms": 0.6, "formation_energy_eV_per_atom": -0.521, "structure_is_from": "the Materials Project"}, {"formula": "SnS", "space_group": "Pnma", "share_of_atoms": 0.4, "formation_energy_eV_per_atom": -0.522, "structure_is_from": "the Materials Project"}], "energy_above_that_mixture_meV_per_atom": -1}, "measured": ["Measured at an unlisted temperature: a = 8.878 Å, b = 3.751 Å and c = 14.020 Å (Kniep et al., Acta Crystallographica B, 1982; COD 9011236). The relaxed volume is 1.7% larger. In the measured cell, the relaxed fractional coordinates put every atom within 0.06 Å of its measured place.", "The measured enthalpy of formation is −0.527 eV per atom, at 298 K, by Knudsen effusion, taken here to be of the form with space group Pnma (Wiedemeier and Csillag, Zeitschrift für Anorganische und Allgemeine Chemie, 1980).", "The measured band gap is 1.1 ± 0.15 eV, at an unstated temperature, by photoemission and inverse photoemission, on a single crystal, taken here to be of the form with space group Pnma (Whittles et al., Chemistry of Materials, 2016).", "The measured ionisation energy is 4.66 eV, by x-ray photoemission, on a single crystal (Whittles et al., Chemistry of Materials, 2016).", "A measured enthalpy of formation is usually for about 298 K, and from the elements in their standard states. It includes zero-point motion and the heat that the compound and its elements take up from 0 K, which a calculated formation energy leaves out.", "A measured gap includes the effects of vibrations and of spin–orbit coupling, which usually narrow it, and an optical one is lower again by the exciton's binding. Where the gap is indirect, a value that isn't said to be direct or indirect may be the lowest direct gap.", "Measured: band gap 1.15 eV (powder, optical measurement).", "Measured: band gap 1.1 eV.", "Measured: density 4.87 g/cm³ (ottemannite, synthetic).", "Measured: density 4.806 g/cm³ (ottemannite, calculated from X-ray cell).", "Measured: formation enthalpy -63 kcal/mol, or -0.546 eV/atom (298 K).", "Measured: formation enthalpy -0.54639 eV/atom (298 K).", "Measured: formation enthalpy -263.59 kJ/mol (298 K).", "Measured: volume 23.28 Å³/atom (diffraction).", "Measured: volume 23.34 Å³/atom (diffraction)."], "notes_on_the_results": {"notes": ["Through its 4 S, Sn1 shares edges with 2 Sn, and corners with 5 Sn (Sn–S–Sn 91 to 150°). Through its 6 S, Sn2 shares edges with 6 Sn, and corners with 3 Sn (Sn–S–Sn 107 to 150°).", "The strongest bonds, judged by their lengths, form chains, and the shortest contact between those is Sn–S at 3.17 Å.", "The relaxed crystal is itself among the listed phases, one from the Materials Project, and the Materials Project or the COD lists a sample in its space group.", "No moments survive from a start with parallel spins.", "The band gap is indirect, from a point near k = (0.12, 0, 0.12) to the zone-boundary point k = (0, 0.5, 0.5). The least direct gap lies at a point near k = (0.08, 0, 0.37). Here k is in the reciprocal axes of the conventional cell.", "At its size, the gap in r²SCAN+rVV10 is typically 20 to 40% too narrow, by our tests, and can be under half the real one."]}, "run_times": {"relaxation_and_ground_state": ["r²SCAN+rVV10 single point, 2 runs (20 atoms): 16 s (36 k-points) and 17 s (20 k-points, spin-polarised) on 4 vCPUs (AMD EPYC).", "r²SCAN+rVV10 relaxation, 3 runs (20 atoms): from 11 s (84 k-points, 2 steps) to 17 s (20 k-points, 9 steps) on 16 vCPUs (AMD EPYC), summing to 41 s.", "r²SCAN+rVV10 single point with band energies, 4 runs (20 atoms, 48 k-points): from 9 s (bands at 27 k-points) to 16 s (bands at 75 k-points) on 16 vCPUs (AMD EPYC), summing to 44 s.", "r²SCAN+rVV10+SOC single point with band energies (20 atoms, 36 k-points, bands at 14 k-points): 20 s on 16 vCPUs (AMD EPYC).", "Together these used 30 vCPU-minutes."]}}